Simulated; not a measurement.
{"material": "amorphous Al₂Sn₂O₇ on 3C-SiC", "family": "amorphous insulators on silicon, germanium and other cubic channels", "design": {"channel": "3C-SiC", "host": "Sn", "guest": "Al", "share": 0.5, "nitrogen": 0}, "what": "band alignment of amorphous Al₂Sn₂O₇ and 3C-SiC(001), as the mean of 10 stacks", "method": "A stack is periodic, with two abrupt interfaces on 3C-SiC(001), and has no native oxide, interlayer, hydrogen or fixed charge. Both of the channel's faces end in Si. The insulator has just enough extra anions to take the electrons of the faces' cut bonds. The insulator was melted and quenched between the faces by the learned potential PET-MAD, with every mass set to 25 u, under restraints that keep the channel whole, its back bonds free of anions, the anions apart and the film unpolarised. Then r²SCAN relaxed it for up to about eight steps at one k-point, with the channel's inner planes held, and lined up the two sides by the potentials at their atoms. The insulator's edges are medians over 6 cells of the glass alone, which PET-MAD quenched and r²SCAN relaxed. They are from PBE0 with 1/ε∞ of exact exchange, in one snapshot of PET-MAD's zero-point and 300 K vibrations. The channel's edges are HSE06's at r²SCAN's lattice, with the valence edge raised as spin–orbit coupling raises r²SCAN's. The code is our DFT code, but for the channel's lattice and spin–orbit shift and the glass's ε∞, which are VASP's. The optical permittivity is from r²SCAN in VASP.", "check_against_measurements": {"summary": "This method failed its check, against internal photoemission from one group on 12 channels and photoemission from seven groups on silicon. Between channels, a change in the insulator's conduction edge over the channel's valence edge was 0.68 eV off (root mean square), where 0.5 was allowed and predicting no change gives 0.70. A change of insulator was 0.69 eV off for electrons, against 0.64, and 0.87 for holes, against 0.92. Without silica, both were about twice as far off as predicting no change. Against internal photoemission, the conduction edges of insulators other than silica lay 0.5 eV too low on silicon, on average, and 0.5 eV too high on germanium. Barriers for holes were 0.7 eV too high on average, and Al₂O₃'s and HfO₂'s on silicon 0.9 to 2.3 eV too high. Nine of the alloy channels weren't compared, SiGe among them. The channel's gap, which the barrier for electrons subtracts, is unchecked, as are the density, the permittivity and the bonds.", "properties": {}}, "caveats": ["The potential feels no long-range field, and it sets where the ions near the interface end up, and so the interface's dipole. Melting eight pairs again in r²SCAN moved their mean barriers by up to 0.7 eV, and the standard errors leave that out.", "A stack has a gap if r²SCAN gives it over 0.3 eV at its one k-point. The others are averaged in, and the mean is unsound if they are the majority.", "By our own rule, a cell is partly crystallised if its cations' strongest Bragg peak is over half a perfect crystal's. Glassy ones have 0.15 to 0.4 of it, and some lie between.", "The hybrid's gaps of these glasses can miss those of real films by about 2 eV either way. Silica's is 9.9 eV against a measured 8.9 (Afanas'ev and Stesmans, 2000)."], "percent_of_stacks_with_a_gap": 70.0, "channel_gap_ev": 2.221, "values": {"electron_barrier_ev": -0.317, "hole_barrier_ev": 2.433, "insulator_gap_ev": 4.338, "density_g_cm3": 4.814, "optical_permittivity": 3.376}, "standard_errors_of_sampling": {"electron_barrier_ev": 0.157, "hole_barrier_ev": 0.147, "insulator_gap_ev": 0.077, "density_g_cm3": 0.051, "optical_permittivity": 0.026}, "standard_deviation_between_stacks_ev": 0.444, "with_the_glass_edges_from": {"r2scan": {"electron_barrier_ev": -0.954, "hole_barrier_ev": 0.979}, "hse06": {"electron_barrier_ev": -0.726, "hole_barrier_ev": 1.816}, "dielectric_dependent_pbe0_at_rest": {"electron_barrier_ev": -0.261, "hole_barrier_ev": 2.542}}, "partly_crystallised_but_counted_with_the_rest": {"stacks": "0 of 10", "cells_of_the_glass": "0 of 6"}, "definitions": "The barrier for holes is the channel's valence edge less the insulator's, and that for electrons is the insulator's conduction edge less the channel's. By our own rule, the glass's valence edge passes over one filled level for every 20 anions, which in oxides usually puts it 0.2 to 0.7 eV under the highest, and with nitrogen can put it further. Its conduction edge passes over up to as many empty levels that are spread over fewer than ten atoms.", "run_times": ["r²SCAN and HSE06 on the channel's crystal in our DFT code (8 atoms): 9 s on 16 vCPUs (AMD EPYC).", "melt, quench and vibrations of the glass with PET-MAD, 6 runs (121 atoms): 2,527 to 3,013 s each on 4 vCPUs (AMD EPYC).", "r²SCAN relaxation of the glass in our DFT code, 6 runs (121 atoms): 102 to 208 s each on 16 vCPUs (AMD EPYC, Intel Xeon).", "levels of the glass in our DFT code, once with HSE06 and twice with dielectric-dependent PBE0, 6 runs (121 atoms): 276 to 430 s each on 16 vCPUs (AMD EPYC, Intel Xeon).", "melt and quench of the insulator on the channel with PET-MAD, 10 runs (238 atoms): 495 to 1,336 s each on 16 vCPUs (AMD EPYC, Intel Xeon).", "r²SCAN relaxation of the stack in our DFT code, 10 runs (238 atoms): 74 to 360 s each on 16 vCPUs (AMD EPYC, Intel Xeon)."]}